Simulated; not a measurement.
{"fragment": "CH2NH", "formula": "CH3N", "face": "Pt(111)", "about": "Part of a network of reactions for the thermal atomic layer deposition of Pt on itself. The slab was cut from the crystal at rev-vdW-DF2's lattice (a = 3.954 Å), and is 6.8 Å thick, with its lowest 50% of atoms held. In rev-vdW-DF2's tests of this slab with Cl, CO and an adatom, a finer k-mesh than the energies' moved an energy of adsorption by up to 0.02 eV (1.5%), a wider cell (where the site was the same) by 0.03 eV (1.7%), and more held layers by 0.04 eV (2.7%), where the percentages are of those energies' mean size.", "method": "Plane-wave PAW DFT. rev-vdW-DF2 made the structures and vibrations, from starts that learned potentials proposed, and r²SCAN+rVV10, optB88-vdW and RPBE are single points on those structures. optB88-vdW is close kin to rev-vdW-DF2, so their agreement shows little, and RPBE has no dispersion, so it binds large fragments too weakly. A star marks what is adsorbed. Each fragment is alone in its cell on a clean face, where a film that grows is crowded and rough. Energies are electronic, with no zero-point energy unless they say so. The slab is Pt76, with its lowest 38 atoms held, in a cell of 1.29 nm² by 25 Å, with a dipole correction. Its k-mesh is 2×2 shifted for structures and 3×3 shifted for energies, which are extrapolated from a Gaussian smearing of 0.2 eV. Each energy had a search for lower electronic states. rev-vdW-DF2's also tested for a magnet, and the other methods have spin only where it found one. Free molecules and solids were relaxed in rev-vdW-DF2 too, in cells and meshes of their own, and each method has one cutoff for them and the slab. Atoms count as bonded within 1.22 times the sum of their covalent radii plus 0.1 Å, and hollows of different stacking aren't told apart. Wavenumbers are with the slab held still, so by the reduced mass the stretch of a bond to one of its atoms is too low, by up to about half where that atom is much the lighter.", "search": "The learned potential PET-MAD relaxed 40 starts, which were made by docking it at random sites. It then tried 16 changes to the lowest. Another learned potential relaxed 96 more starts. DFT relaxed 3 of the proposed structures.", "known_errors": ["Against 9 binding energies of H, O and small molecules on Ru, Rh and Ir, derived from measurements, the mean absolute error was 0.33 eV (29% of the mean size) in rev-vdW-DF2, 0.49 (43%) in r²SCAN+rVV10, 0.33 (29%) in optB88-vdW and 0.29 (25%) in RPBE. In rev-vdW-DF2, all of them were too strong. RPBE's error is mostly that of NH₃ and two alkanes, which it binds too weakly or not at all. In rev-vdW-DF2, 7 differences between them of over 0.2 eV (0.61 on average) were 25% off, and 100% had the right sign. So rev-vdW-DF2 missed our pass mark (0.2 eV and 25%, with differences under 50% off and 85% right in sign). Trends between faces are barely tested. No measured case had a halogen, a precursor or a large ligand, or was on Mo or a compound.", "A random 75 early fragments were searched again, about three times as hard and from another seed. In rev-vdW-DF2 that found a state over 0.1 eV lower (3% of a mean formation energy) in 6 of them, by at most 0.8 eV. The larger ones among them had had about 50 to 65 starts on PET-MAD, where later ones have 112."], "adsorption_energy_eV": {"reaction": "CH2NH(g) → CH2NH*", "rev-vdW-DF2": -1.57, "r²SCAN+rVV10": -1.91, "optB88-vdW": -1.46, "RPBE": -0.61, "range": "1.30 eV, 94% of their mean size (0.45 eV without RPBE)", "signs": "agree"}, "formation_energy_eV": {"reaction": "CH4(g) + NH3(g) → CH2NH* + 2 H2(g)", "rev-vdW-DF2": 0.84, "r²SCAN+rVV10": 0.77, "optB88-vdW": 0.89, "RPBE": 1.85, "range": "1.08 eV, 99% of their mean size (0.12 eV without RPBE)", "signs": "agree"}, "desorption": {"about": "Whole, by detailed balance with an ideal gas, assuming that every collision sticks with no barrier, on 15 sites a nm². It may react sooner. The adsorbate's atoms vibrate harmonically on a rigid slab, with imaginary modes and those under 50 cm⁻¹ raised to that, which understates the entropy of what is loosely bound.", "°C": [200, 300, 400], "rev-vdW-DF2_zero_point_change_on_adsorbing_eV": 0.09, "free_energy_of_adsorption_at_10_Pa_eV": {"rev-vdW-DF2": [-0.17, 0.11, 0.38], "r²SCAN+rVV10": [-0.52, -0.24, 0.04], "optB88-vdW": [-0.07, 0.21, 0.49]}, "log10_rate_constant_per_s": {"rev-vdW-DF2": [2.3, 5.1, 7.0], "r²SCAN+rVV10": [-1.3, 2.0, 4.4], "optB88-vdW": [3.5, 6.0, 7.8], "range": [4.8, 4.0, 3.4]}, "unbound_at_this_structure_or_too_weakly_bound_for_a_rate_in": ["RPBE"]}, "in_rev-vdW-DF2": {"bonded": "C to 1 Pt; N to 2 Pt", "bonds_to_the_slab_Å": {"C1–Pt(s)": [2.06], "N4–Pt(s)": [2.08, 2.08]}, "own_bonds_Å": {"C1–H2": 1.1, "C1–H3": 1.1, "C1–N4": 1.45, "N4–H5": 1.03}, "bader_charge_e": -0.14, "bader_charges_e": {"C1": 0.26, "H2": 0.05, "H3": 0.05, "N4": -0.9, "H5": 0.4}, "work_function_eV": {"clean": 5.95, "with_it": 5.34}, "d_band_centre_of_the_bonded_atoms_when_clean_eV": -2.18, "largest_move_of_a_slab_atom_Å": 0.15, "wavenumbers_cm-1": "221 278 384 471 563 681 752 989 1039 1112 1195 1404 2932 3004 3336", "poses_and_their_eV_above_it_on_the_structures_mesh": [["C to 1 Pt; N to 2 Pt", 0.0], ["N to 1 Pt", 0.18], ["C to 1 Pt; N to 1 Pt", 0.32]], "structure_Å": "C1 0.00 0.00 1.95; H2 -0.95 0.11 2.49; H3 0.73 -0.61 2.50; N4 0.55 1.28 1.56; H5 0.83 1.92 2.32; Pt(s) -0.35 -0.81 0.08; Pt(s) 2.00 1.04 0.09; Pt(s) -0.62 2.17 0.09"}, "run_times": ["a search for a fragment's poses with the learned potential PET-MAD (81 atoms): 147 s on 16 vCPUs (AMD EPYC).", "relaxations with a learned potential, and not DFT (81 atoms): 11 s on one shared H100.", "rev-vdW-DF2 relaxation of a slab, 4 runs (76 to 81 atoms): 85 to 318 s each on 16 vCPUs (AMD EPYC, Intel Xeon).", "rev-vdW-DF2 single point on a slab, with a search for lower electronic states, 3 runs (76 to 81 atoms): 26 to 1,645 s each on 16 vCPUs (AMD EPYC, Intel Xeon).", "r²SCAN+rVV10 single point on a slab, with a search for lower electronic states, 2 runs (76 to 81 atoms): 201 to 623 s each on 16 vCPUs (AMD EPYC, Intel Xeon).", "optB88-vdW single point on a slab, with a search for lower electronic states, 2 runs (76 to 81 atoms): 106 to 126 s each on 16 vCPUs (AMD EPYC).", "RPBE single point on a slab, with a search for lower electronic states, 2 runs (76 to 81 atoms): 88 to 123 s each on 16 vCPUs (Intel Xeon).", "rev-vdW-DF2 force constants of an adsorbate by finite differences in the DFT code (81 atoms): 958 s on 16 vCPUs (AMD EPYC)."]}